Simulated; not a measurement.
{"formula": "Sr3Ti2TaO9", "space_group": "P-3m1", "property": "Bader charges", "method": {"name": "r²SCAN+U (U = 1.4 eV on Ti), with Bader's analysis of the density", "program": "our DFT code", "known_error": "In our tests on over 100 crystals, our DFT code's and VASP's mean charges of an element differed by 0.01 e in the median, and by about 0.3 e at most, in perchlorates, where our DFT code's match a calculation with all the electrons."}, "notes": ["A Bader charge is not an oxidation state: in a salt it's usually smaller, and in an alloy it also counts how the atoms share the space.", "Our own script averages the atoms' charges, and gives any maximum of the density on a bond between two like atoms of a non-metal or metalloid to those atoms.", "Electrons between the atoms, as in an electride, count as an atom's unless the density has a maximum there.", "The values leave out spin–orbit coupling.", "The remaining notes are on the crystal's structure and ground state.", "r²SCAN+U can choose the wrong magnetic order, or give one to a crystal that really has none."], "caution": "The crystal's structure or ground state is in some doubt; see the notes after the results.", "structure": {"cell": {"a": 5.597, "c": 6.863}, "sites": [["Sr", "1a", 0, 0, 0], ["Sr", "2d", "1/3", "2/3", 0.3278], ["Ti", "2d", "1/3", "2/3", 0.8419], ["Ta", "1b", 0, 0, 0.5], ["O", "3e", 0.5, 0, 0], ["O", "6i", 0.1667, 0.8333, 0.6669]], "relaxed_in": "r²SCAN+U (U = 1.4 eV on Ti)", "starting_structure": "a guess, made by putting other elements into another crystal's structure, and relaxing or resizing it with learned potentials"}, "values": {"mean_charges_e": {"Sr": 1.63, "Ti": 2.26, "Ta": 2.91, "O": -1.37}, "mean_basin_volumes_Å3": {"Sr": 15.9, "Ti": 7.0, "Ta": 8.8, "O": 12.9}}, "ground_state": {"method": "r²SCAN+U", "program": "our DFT code", "energy_above_hull_meV_per_atom": 0, "magnetic_order": "antiferromagnetic"}, "notes_on_the_results": {"notes": ["The remaining notes are on the crystal's structure and ground state.", "The Ti ions lie on a symmetry axis and, by a rough count from the net moment, may have their d level partly filled, and no run started from a Jahn–Teller distortion that alternates from ion to ion. So r²SCAN+U could have missed a gap that needs such a distortion, or an order of the orbitals or charges.", "The ground state's Fermi level lies about 0.4 eV above a gap of about 2.9 eV, with 2 electrons between them for every 30 atoms.", "The crystal comes out as a metal with its U, which suits insulators: a U favours moments, and an order of charges or orbitals that would open a gap can be missed."]}, "run_times": {"this_property": ["Our DFT code, r²SCAN+U single point with Bader charges (30 atoms, 243 k-points, spin-polarised): 39 s on 16 vCPUs (AMD EPYC)."]}}